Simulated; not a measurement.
{"formula": "Li4GeSe4", "space_group": "Cmcm", "property": "spin–orbit splittings at the band edges", "method": {"name": "r²SCAN with spin–orbit coupling", "program": "dft", "known_error": "In our tests on 11 semiconductors with no atom heavier than tellurium, r²SCAN's split-off energies were typically 5% under the measured ones (in Carrier and Wei, arXiv:cond-mat/0403409), while its gaps are usually too narrow, and its spin splittings have had only one test against measurement (Sakano et al., arXiv:1205.3005)."}, "notes": ["The bands, and so the gap, were made self-consistent with spin–orbit coupling, with no atom moved.", "The crystal has an inversion, which with time reversal keeps every level twofold, so no band's spins are split.", "Coordinates of k are in the reciprocal axes of the conventional cell.", "The remaining notes are on the crystal's structure and ground state.", "The gap in r²SCAN is typically 20 to 30% too narrow, by our tests."], "values": {"r²SCAN_gap_without_the_coupling_eV": 1.77, "r²SCAN_gap_with_the_coupling_eV": 1.75, "valence_top_at": "near k = (0.04, 0, 0)", "conduction_bottom_at": "near k = (0, 0.92, 0)", "valence_spin_splitting_meV": 0, "valence_spin_splitting_coefficient_α_eV_Å": 0, "conduction_spin_splitting_meV": 0, "conduction_spin_splitting_coefficient_α_eV_Å": 0}, "structure": {"cell": {"a": 10.041, "b": 9.597, "c": 8.196}, "sites": [["Li", "8e", 0.1677, 0, 0], ["Li", "8g", 0.1529, 0.2652, 0.25], ["Ge", "4c", 0, 0.6594, 0.25], ["Se", "8f", 0, 0.2011, 0.5111], ["Se", "8g", 0.1986, 0.5293, 0.25]], "relaxed_in": "r²SCAN", "starting_structure": "a calculated one from the Alexandria database"}, "ground_state": {"method": "r²SCAN", "program": "dft", "energy_above_hull_meV_per_atom": 40, "magnetic_order": "none"}, "notes_on_the_results": {"notes": ["Without the coupling, neither edge is a threefold level that lies clear of the other bands, so no split-off energy is given.", "The remaining notes are on the crystal's structure and ground state.", "The crystal lies 40 meV per atom above another structure of this formula, one built by analogy with a form of Na₄SnSe₄, in space group P4_2/nmc."]}, "run_times": {"this_property": ["r²SCAN+SOC single point with band energies (18 atoms, 32 k-points, with a search for the band edges over many further k-points): 17 s on 16 vCPUs (Intel Xeon)."]}}